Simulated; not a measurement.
{"formula": "Zr2O", "space_group": "P-3m1", "property": "band gap", "method": {"name": "HSE06, without phonons or spin–orbit coupling", "program": "dft", "known_error": "In our tests HSE06 closed several narrow gaps, of up to 0.3 eV, and an optical one of 0.75 eV. A zero can also be false where the real crystal has a lower symmetry."}, "notes": ["The calculation keeps the crystal's symmetry, so it could miss a gap that needs orbitals or charges to order, or atoms to pair."], "structure": {"cell": {"a": 3.275, "c": 5.195}, "sites": [["Zr", "2d", "1/3", "2/3", 0.2584], ["O", "1a", 0, 0, 0]], "relaxed_in": "r²SCAN", "starting_structure": "a calculated one from the Alexandria database"}, "values": {"band_gap_eV": 0.0}, "ground_state": {"method": "r²SCAN", "program": "dft", "energy_above_hull_meV_per_atom": 73, "band_gap_eV": 0.0, "magnetic_order": "none"}, "notes_on_the_results": {"notes": ["The remaining notes are on the crystal's structure and ground state.", "The crystal lies 73 meV per atom above another structure of this formula, one from OQMD in space group P-31m."]}, "run_times": {"this_property": ["HSE06 single point with band energies (3 atoms, 384 k-points, bands at 6 k-points): 8 s on 16 vCPUs (AMD EPYC)."]}}